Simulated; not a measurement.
{"series": "Exchange of hydroxide, oxide or water for Cl⁻, and a proton, to give M(IV) with 4 × chloride, at a net charge of −2", "what_changes": "the element M", "about": "These values are gathered from the members' own records, and the series may have further members that aren't given here. A pair of members is compared in the methods that have both. The methods disagree on it if two put it in opposite orders, each by more than any stated margin, and it's otherwise too close to tell if one is within that margin. Signs are counted likewise. A percentage is null where the mean size is within the margin. Agreement between methods doesn't show that they're right.", "quantities": [{"quantity": "log₁₀ K of exchange, with 12 outer waters", "methods_and_checks": ["Single points in def2-TZVPD and SMD water, with any CCSD(T) in a local approximation (DLPNO) and near its basis limit, on B3LYP-D4's structures and vibrations of the lowest forms that a learned potential proposed, at 25 °C. Any CCSD(T) has ωB97M-V's outer waters. All methods share their arrangements, which scatter by about 6 kJ/mol a solute, so small differences between members may be chance. We found too few measured constants of this sort to check it. As a rough guide, this is the check of our binding constants. Against 553 binding constants that were measured, or follow from measured constants, ωB97M-V's values with 12 outer waters were 2.5 powers of ten off on average (50% of their mean size), with a mean error of +1.8."], "members": [{"member": "Ti", "note": "[TiOCl₃(OH)]²⁻ + Cl⁻ + H⁺ ⇌ [TiOCl₄(H₂O)]²⁻.", "ωB97M-V": 1.2, "PBE0-D3(BJ)": -1.6, "r²SCAN-D4": -1.6}, {"member": "Ge", "note": "[GeCl₃(OH)₃]²⁻ + Cl⁻ + H⁺ ⇌ [GeCl₄(OH)₂]²⁻ + H₂O. Its record lists a doubt.", "ωB97M-V": -1.3, "PBE0-D3(BJ)": -2.5, "r²SCAN-D4": -3.4, "CCSD(T)": 0.0}, {"member": "Sn", "note": "[SnCl₃(OH)₃]²⁻ + Cl⁻ + H⁺ ⇌ [SnCl₄(OH)₂]²⁻ + H₂O.", "ωB97M-V": 1.3, "PBE0-D3(BJ)": 0.5, "r²SCAN-D4": -1.1, "CCSD(T)": 2.6}, {"member": "Hf", "note": "[HfCl₃(OH)₃]²⁻ + Cl⁻ + H⁺ ⇌ [HfCl₄(OH)₂]²⁻ + H₂O.", "ωB97M-V": 1.3, "PBE0-D3(BJ)": 0.6, "r²SCAN-D4": -1.2, "CCSD(T)": 2.6}, {"member": "Pt", "note": "[PtCl₃(OH)₃]²⁻ + Cl⁻ + H⁺ ⇌ [PtCl₄(OH)₂]²⁻ + H₂O.", "ωB97M-V": 6.2, "PBE0-D3(BJ)": 5.3, "r²SCAN-D4": 3.7, "CCSD(T)": 8.2}], "agreement": {"margin": 0.5, "all methods": {"on_each_member's_sign": {"agree": 1, "disagree": 3, "too_close_to_tell": 1}, "on_each_pair's_order": {"agree": 7, "disagree": 0, "too_close_to_tell": 3}}, "PBE0-D3(BJ) against ωB97M-V": {"on_each_member's_sign": {"agree": 3, "disagree": 1, "too_close_to_tell": 1}, "on_each_pair's_order": {"agree": 7, "disagree": 0, "too_close_to_tell": 3}, "mean_difference": -1.28, "mean_absolute_difference_as_percent_of_the_mean_size": 56.6, "mean_absolute_difference_in_changes_between_members_as_percent_of_their_mean_size": 30.5}, "r²SCAN-D4 against ωB97M-V": {"on_each_member's_sign": {"agree": 2, "disagree": 3}, "on_each_pair's_order": {"agree": 7, "disagree": 0, "too_close_to_tell": 3}, "mean_difference": -2.46, "mean_absolute_difference_as_percent_of_the_mean_size": 108.8, "mean_absolute_difference_in_changes_between_members_as_percent_of_their_mean_size": 9.9}, "CCSD(T) against ωB97M-V": {"on_each_member's_sign": {"agree": 3, "disagree": 0, "too_close_to_tell": 1}, "on_each_pair's_order": {"agree": 5, "disagree": 0, "too_close_to_tell": 1}, "mean_difference": 1.47, "mean_absolute_difference_as_percent_of_the_mean_size": 58.4, "mean_absolute_difference_in_changes_between_members_as_percent_of_their_mean_size": 9.3}}}, {"quantity": "log₁₀ K of exchange, with no outer waters", "methods_and_checks": ["Single points in def2-TZVPD and SMD water, with any CCSD(T) in a local approximation (DLPNO) and near its basis limit, on B3LYP-D4's structures and vibrations of the lowest forms that a learned potential proposed, at 25 °C. Each species' form was chosen by ωB97M-V, allowing for outer waters, and so needn't be its lowest without them, or in another method. We found too few measured constants of this sort to check it. As a rough guide, this is the check of our binding constants. Against 553 binding constants that were measured, or follow from measured constants, ωB97M-V's values with no outer waters were 9.3 powers of ten off on average (185% of their mean size), with a mean error of +9.3.", {"for": ["Ti"], "about": "The local approximation can err more for a metal's oxo ions than for other species. On seven such reactions it was within 0.04 eV of canonical CCSD(T) for four, and off by 1.0, 2.2 and 2.3 powers of ten for the rest, the last being for HMnO₄'s pKa with no outer waters, which it puts at −2.0 against the canonical −4.3 (about 50% off)."}], "members": [{"member": "Ti", "note": "[TiOCl₃(OH)]²⁻ + Cl⁻ + H⁺ ⇌ [TiOCl₄]²⁻ + H₂O.", "ωB97M-V": 7.2, "PBE0-D3(BJ)": 10.7, "r²SCAN-D4": 9.2, "LC-ωPBE-D3(BJ)": 10.6}, {"member": "Ge", "note": "[GeCl₃(OH)₃]²⁻ + Cl⁻ + H⁺ ⇌ [GeCl₄(OH)₂]²⁻ + H₂O. Its record lists a doubt.", "ωB97M-V": 5.4, "PBE0-D3(BJ)": 8.7, "r²SCAN-D4": 7.1, "LC-ωPBE-D3(BJ)": 8.6, "CCSD(T)": 8.4}, {"member": "Sn", "note": "[SnCl₃(OH)₃]²⁻ + Cl⁻ + H⁺ ⇌ [SnCl₄(OH)₂]²⁻ + H₂O.", "ωB97M-V": 9.1, "PBE0-D3(BJ)": 12.7, "r²SCAN-D4": 11.1, "LC-ωPBE-D3(BJ)": 12.3, "CCSD(T)": 12.1}, {"member": "Hf", "note": "[HfCl₃(OH)₃]²⁻ + Cl⁻ + H⁺ ⇌ [HfCl₄(OH)₂]²⁻ + H₂O.", "ωB97M-V": 8.1, "PBE0-D3(BJ)": 11.4, "r²SCAN-D4": 9.9, "LC-ωPBE-D3(BJ)": 11.5, "CCSD(T)": 11.0}, {"member": "Pt", "note": "[PtCl₃(OH)₃]²⁻ + Cl⁻ + H⁺ ⇌ [PtCl₄(OH)₂]²⁻ + H₂O.", "ωB97M-V": 12.4, "PBE0-D3(BJ)": 15.8, "r²SCAN-D4": 14.0, "LC-ωPBE-D3(BJ)": 15.4, "CCSD(T)": 15.9}]}, {"quantity": "the product's shortest bond from the centre to that ligand, in Å", "methods_and_checks": ["B3LYP-D4 in C-PCM water, with no outer waters. Each species' form was chosen by ωB97M-V, allowing for outer waters, and so needn't be its lowest without them, or in another method."], "members": [{"member": "Ti", "note": "In [TiOCl₄]²⁻.", "B3LYP-D4": 2.413}, {"member": "Ge", "note": "In [GeCl₄(OH)₂]²⁻.", "B3LYP-D4": 2.344}, {"member": "Sn", "note": "In [SnCl₄(OH)₂]²⁻.", "B3LYP-D4": 2.501}, {"member": "Hf", "note": "In [HfCl₄(OH)₂]²⁻.", "B3LYP-D4": 2.549}, {"member": "Pt", "note": "In [PtCl₄(OH)₂]²⁻.", "B3LYP-D4": 2.372}]}]}